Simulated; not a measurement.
{"formula": "NbCuGe", "space_group": "P4/nmm", "property": "optical response and colour of a metal", "method": {"name": "r²SCAN", "program": "dft", "known_error": "In our tests on 21 metals, its reflectance near 633 nm missed the measured one by 4 percentage points in the median, but by 19 to 28 in copper, TiN and AuAl₂, and in an earlier test by 38 in VN."}, "notes": ["The spectrum is that of independent particles, without local fields or spin–orbit coupling. The free electrons' damping isn't calculated, but taken as 0.1 eV. The transitions between bands are smeared by 0.1 eV, and their lifetimes, which would smooth peaks and dips, are left out.", "A reflectance is a flat surface's at normal incidence, and the colour is that of its mirror reflection in daylight. They and ε are means over polarisations. The film is free-standing and has that mean ε, and the sunlight is AM1.5G. The sphere is far smaller than the wavelength, and a value for a range is a mean over photon energy. The dip is the lowest clear local minimum from 390 to 750 nm, and its place is only rough.", "r²SCAN puts the filled d bands of Cu too high, so any transitions from them begin too low, in a true metal by some tenths of an eV.", "The lowest plasmon is taken as the first energy at which ε₁ rises through zero with an ε₂ under 2, or under 5 if that zero is sharp. The strongest peak of energy loss can lie far higher. Over 8 eV ε₁ often grazes zero, so the plasmon can be many eV wide, and another zero could have counted. Its energy hasn't been tested against measurement."], "structure": {"origin_choice": 2, "cell": {"a": 3.611, "c": 6.776}, "sites": [["Nb", "2c", 0.25, 0.25, 0.3659], ["Cu", "2a", 0.75, 0.25, 0], ["Ge", "2c", 0.25, 0.25, 0.7572]], "relaxed_in": "r²SCAN", "starting_structure": "a calculated one from the Open Quantum Materials Database"}, "values": {"unscreened_plasma_energy_of_free_electrons_eV": 2.54, "least_unscreened_plasma_energy_over_polarisations_eV": 2.47, "polarisation_of_plasmon_and_onset": "none, as they are those of the mean ε", "lowest_plasmon_eV": 19.49, "interband_onset_eV": null, "reflectance_percent": {"450 nm": 51, "550 nm": 48, "633 nm": 53, "650 nm": 54}, "permittivity_at_633_nm": {"ε1": 3.3, "ε2": 22}, "dip_in_reflectance": {"wavelength_nm": 540, "reflectance_percent": 48}, "interband_ε2": {"0.5 eV": 56, "0.75 eV": 51, "1 eV": 41, "1.25 eV": 33, "1.5 eV": 26, "2 eV": 22, "3 eV": 16, "5 eV": 9.4}, "colour_CIELAB": {"L*": 76, "a*": 2, "b*": -1, "C*": 2}, "sunlight_absorbed_by_an_opaque_piece_percent": 44, "daylight_through_a_10_nm_film_percent": 22, "width_of_hyperbolic_range_eV": 0.0, "absorption_of_a_small_sphere_in_water_um2_per_um3": {"400 to 700 nm": 12, "700 to 1350 nm": 4.5}, "mean_interband_ε2_from_800_to_2500_nm": 41}, "ground_state": {"method": "r²SCAN", "program": "dft", "energy_above_hull_meV_per_atom": 0, "magnetic_order": "none"}, "notes_on_the_results": {"notes": ["The free electrons' plasma energy is 2.54 eV (2.5 across c and 2.7 along c). The mean ε₁ first rises through zero at 0.31 eV, but with an ε₂ of 82 that is too damped to count as a plasmon. The lowest zero that is sharp, or has little loss, is the plasmon at 19.49 eV.", "The mean ε₂ of the transitions between bands is already over 1 at 0.3 eV, the lowest energy that is looked at, so no onset is given. A clear window, in which it stays under 1 just above the plasmon, is looked for only where the plasmon lies under 5 eV.", "At 633 nm, depending on the polarisation, it reflects 52% across c and 55% along c, a contrast of 3 points.", "The absorption of a small sphere of it in water has no strong, clear peak between 0.5 and 5 eV, but rises to 49 μm² per μm³ by 5 eV. The sphere's plasmon needs ε₁ near −3.5 and a small ε₂.", "From 4.36 eV to 6.17 eV, ε₁ is negative for one polarisation and positive for another, and that is the widest of several such stretches. But to count as hyperbolic it has to be larger in size than ε₂ in both, and no such range is 0.05 eV wide. Within that stretch it comes nearest at 4.87 eV, where ε is −1.6 + 9.2i across c and 1.6 + 9.2i along c."]}, "run_times": {"this_property": ["r²SCAN single point with independent-particle optics (6 atoms, 648 k-points, 38 empty bands, k·p interpolation between the k-points): 11 min on 4 vCPUs (AMD EPYC 9R45)."]}}